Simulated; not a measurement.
{"formula": "Zn2Ti2SnO7", "space_group": "Cmcm", "property": "elastic stiffness", "method": {"name": "r²SCAN, from the stresses under strains of about 1% with the atoms relaxed, at 0 K", "program": "dft", "known_error": "In our tests of r²SCAN on semiconductors and insulators without moments, the bulk modulus was typically 6% from the measured one (167 crystals), and the shear modulus 4%, mostly too high (57)."}, "notes": ["The constants are the independent ones, in Voigt's notation, with x along a and y in the plane of a and b.", "The first three moduli are a polycrystal's, as Hill's means of Reuss's and Voigt's bounds, and they give the sound speeds and the Debye temperature. The hydrostatic bulk modulus is a single crystal's, in the limit of zero pressure. The minimum conductivity is Cahill's estimate of what vibrations alone would carry in the same solid fully disordered, at high temperature, and isn't the crystal's.", "An elastically stable crystal can still have unstable vibrations.", "The values leave out spin–orbit coupling.", "The remaining notes are on the crystal's structure and ground state.", "The gap in r²SCAN is typically 20 to 30% too narrow, by our tests."], "values": {"bulk_modulus_GPa": 66.0, "shear_modulus_GPa": 32.1, "young_modulus_GPa": 83.0, "poisson_ratio": 0.29, "elastically_stable": true, "elastic_constants_GPa": {"C11": 142, "C12": 67.8, "C13": 70.6, "C22": 72.8, "C23": 24.8, "C33": 137, "C44": 28.6, "C55": 48.5, "C66": 37.8}, "density_g_per_cm3": 4.65, "hydrostatic_bulk_modulus_GPa": 56.7, "bulk_modulus_bounds_GPa": [56.7, 75.3], "shear_modulus_bounds_GPa": [28.8, 35.5], "universal_anisotropy_index": 1.5, "bulk_over_shear_modulus": 2.05, "young_moduli_along_x_y_z_GPa": [60.9, 39.5, 99.7], "linear_compressibilities_along_x_y_z_per_TPa": [-2.88, 14.3, 6.2], "longitudinal_sound_speed_km_per_s": 4.84, "transverse_sound_speed_km_per_s": 2.63, "mean_sound_speed_km_per_s": 2.93, "debye_temperature_K": 366, "minimum_lattice_thermal_conductivity_W_per_m_K": 0.99}, "structure": {"cell": {"a": 14.017, "b": 7.145, "c": 6.522}, "sites": [["Zn", "8e", 0.1945, 0, 0], ["Ti", "8g", 0.1162, 0.3653, 0.25], ["Sn", "4c", 0, 0.8146, 0.25], ["O", "4c", 0, 0.5113, 0.25], ["O", "8g", 0.2301, 0.4868, 0.25], ["O", "16h", 0.1136, 0.2233, 0.0238]], "relaxed_in": "r²SCAN", "starting_structure": "a calculated one from the Alexandria database"}, "ground_state": {"method": "r²SCAN", "program": "dft", "energy_above_hull_meV_per_atom": 112, "magnetic_order": "none"}, "run_times": {"this_property": ["r²SCAN relaxation in a fixed cell for the elastic constants, 7 runs (24 atoms, 72 k-points): from 5 s (1 step) to 34 s (7 steps) on 16 vCPUs, summing to 2.1 min."]}}